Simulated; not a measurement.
{"formula": "Fe3O4", "space_group": "Fd-3m", "property": "relaxed structure and ground state", "method": {"name": "BLYP", "program": "dft", "in_general": "The crystal is relaxed with density functional theory in a plane-wave PAW code, using BLYP, a GGA functional, with spin. DFT starts from a learned potential's guess (PET-MAD or PET-OMat) where that lies near the starting structure, and from the starting structure too where the guess goes far. A few collinear magnetic orders are tried wherever a moment survives, and the relaxation keeps the starting symmetry unless such an order lowers it. All this is at 0 K, for perfectly ordered crystals, without zero-point energy, spin–orbit coupling, a Hubbard U or long-range dispersion forces.", "caveats": ["The ground state's runs didn't search the filling of the open d or f shell, so a state of lower energy, perhaps with a gap, may have been missed."]}, "structure": {"origin_choice": 2, "cell": {"a": 8.479}, "sites": [["Fe", "8a", 0.125, 0.125, 0.125], ["Fe", "16d", 0.5, 0.5, 0.5], ["O", "32e", 0.2545, 0.2545, 0.2545]], "relaxed_in": "BLYP", "starting_structure": "a measured one from the Crystallography Open Database", "before_relaxation": {"space_group": "Fd-3m", "origin_choice": 2, "cell": {"a": 8.395}, "sites": [["Fe", "8a", 0.125, 0.125, 0.125], ["Fe", "16d", 0.5, 0.5, 0.5], ["O", "32e", 0.2546, 0.2546, 0.2546]]}}, "values": {"volume_Å3_per_atom": 10.89, "density_g_per_cm3": 5.05, "formation_energy_eV_per_atom": -1.391, "band_gap_eV": 0.0, "magnetic_order": "ferrimagnetic", "net_spin_moment_μB_per_formula_unit": 4.0, "largest_atomic_spin_moment_μB": 3.41}, "measured": ["Measured at 293 K: a = 8.395 Å (Gatta et al., Physics and Chemistry of Minerals, 2007; COD 9010939). The relaxed volume is 3.0% larger. In the measured cell, the relaxed fractional coordinates put every atom within 0.01 Å of its measured place."], "notes_on_the_results": {"notes": ["Relaxed Fe₃O₄: space group Fd-3m, 14 atoms in the primitive cell, 10.89 Å³ per atom, 5.05 g/cm³", "Neighbours: Fe1 has 4 O at 1.90 Å [FeO₄ tetrahedron]. Fe2 has 6 O at 2.08 Å [FeO₆ octahedron]. O has 4 Fe (1 at 1.90 and 3 at 2.08 Å). The shortest Fe–Fe distance is 3.00 Å.", "Formation energy: −1.391 eV per atom, from ferromagnetic bcc Fe (space group Im-3m) and O₂ molecules.", "Magnetism: ferrimagnetic, with a net moment of 4.00 μB per formula unit (μ₀M = 0.612 T). Spins are parallel out to 3.00 Å, and opposed in all of the Fe1–Fe2 pairs at 3.52 Å and in none of the Fe1–Fe1 pairs at 3.67 Å. The moments within atomic spheres, whose radii are about 0.4 of each atom's shortest bond and so grow with it, are Fe1 −3.22, Fe2 3.41, O 0.08 μB.", "This is the lowest state found from 19 collinear starts. On the structure relaxed from parallel spins, rougher runs with fewer k-points give the states these energies in meV per Fe, by the share of pairs that are opposed: this order (none of Fe2–Fe2 at 3.05 Å and all of Fe1–Fe2 at 3.57 Å), −373; half of Fe2–Fe2 at 3.05 Å and 3/4 of Fe1–Fe2 at 3.57 Å, −275; none of Fe2–Fe2 at 3.05 Å and half of Fe1–Fe2 at 3.57 Å, −206; parallel, 0. With each relaxed and with the full k-points, this state lies 411 meV per Fe below parallel spins. The list leaves out further states, from −205 up.", "Band gap (BLYP): none, so it is a metal. The density of states at the Fermi level, averaged over about 0.1 eV, is 0.51 per eV per atom. Its spin polarisation is 100%, in favour of the minority spin. It is a half-metal: the majority spin has a gap of 0.66 eV, with the Fermi level 0.30 eV above the gap's lower edge."]}, "run_times": {"this_calculation": ["BLYP single point, 23 runs: from 3 s (14 atoms, 5×5×5 k-mesh, light settings) to 43 s (28 atoms, 64 k-points, spin-polarised, light settings) on 4 vCPUs, summing to 6.3 min.", "BLYP single point (28 atoms, 64 k-points, spin-polarised, light settings): 34 s on 16 vCPUs (AMD EPYC).", "BLYP relaxation (14 atoms, 7×7×7 k-mesh, spin-polarised, 8 steps): 30 s on 16 vCPUs (Intel Xeon).", "BLYP relaxation (14 atoms, 6×6×6 k-mesh, spin-polarised, 5 steps): 31 s on 4 vCPUs (AMD EPYC).", "BLYP single point with band energies (14 atoms, 9×9×9 k-mesh, bands at 68 k-points, spin-polarised): 17 s on 16 vCPUs (Intel Xeon).", "BLYP single point with band energies (14 atoms, 9×9×9 k-mesh, bands at 2 k-points, spin-polarised): 26 s on 4 vCPUs (Intel Xeon).", "Together these used 51 vCPU-minutes."]}}